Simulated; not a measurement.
{"formula": "ZnGaCrO4", "space_group": "Imma", "property": "band gap", "method": {"name": "HSE06, without phonons or spin–orbit coupling", "program": "dft", "known_error": "In our tests on 44 magnetic insulators of 3d metals, HSE06 missed the measured gap, mostly an edge of absorption, by 0.7 eV on average, and was usually too wide."}, "notes": ["Whether the gap is direct is judged in the zone of the magnetic cell, which is twice as large as the crystal's primitive cell and folds its bands.", "Excitations within a partly filled d shell can absorb light far below this gap.", "The remaining notes are on the crystal's structure and ground state.", "r²SCAN+U can choose the wrong magnetic order, or give one to a crystal that really has none."], "structure": {"cell": {"a": 5.895, "b": 5.868, "c": 8.363}, "sites": [["Zn", "4e", 0, 0.25, 0.6248], ["Ga", "4c", 0.25, 0.25, 0.25], ["Cr", "4a", 0, 0, 0], ["O", "8h", 0, 0.023, 0.2383], ["O", "8i", 0.2288, 0.25, 0.0129]], "relaxed_in": "r²SCAN+U (U = 1 eV on Cr)", "starting_structure": "a calculated one from the Alexandria database"}, "values": {"band_gap_eV": 4.38, "gap_type": "indirect", "least_direct_gap_eV": 4.44, "sizes_of_the_largest_moments_within_atomic_spheres_μB": {"Cr": 2.47}}, "ground_state": {"method": "r²SCAN+U", "program": "dft", "energy_above_hull_meV_per_atom": 4, "band_gap_eV": 3.05, "magnetic_order": "antiferromagnetic"}, "run_times": {"this_property": ["HSE06 single point with band energies (28 atoms, 24 k-points, bands at 3 k-points, spin-polarised): 59 s on 16 vCPUs (AMD EPYC)."]}}